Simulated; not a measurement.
{"formula": "Mg7Zn2In2", "space_group": "C2/m", "property": "orbital make-up of the electronic states", "method": {"name": "r²SCAN, with Löwdin's projections of the states", "program": "our DFT code", "known_error": "In our tests on 61 crystals, our DFT code and VASP agreed within 0.05 eV on a centre and 1 point on a share nine times in ten, but another choice of orbitals often changes a share by 10 to 60% of itself, and typically moves a centre by 0.1 eV, or by 0.3 for an early metal's d and 0.7 for a metal's p."}, "notes": ["Our DFT code projects the states on free atoms' orbitals, made orthogonal by Löwdin's method, and our own script averages over energy, so counts and shares are approximate.", "A shell's centre is the mean energy of the middle 80% of its filled states, over all its element's atoms, and its marks are the means around their 10% and 90% points. Its count includes its share of the bonds, so a formally empty shell has one too.", "In our tests against measurement (in arXiv:1505.05245 and arXiv:2007.11150), r²SCAN put the d states of Zn and Cd 1.6 to 3.2 eV too high.", "Energies are from the Fermi level, and states are counted down to −17 eV. A shell may have gaps between its marks, so its centre is a mean and needn't be a level. Weight in a distant band can pull a mark far out, and the centre too.", "Densities of states are of both spins, and are converged to about 5%, except beside narrow peaks and in dips. Those at the Fermi level are averaged over about 0.1 eV, so beside a steep edge they take in its tail.", "These states are calculated without spin–orbit coupling, which would split In 5p."], "caution": "Some of these results are doubtful; see the notes after them.", "structure": {"cell": {"a": 7.128, "b": 8.461, "c": 8.063, "beta": 106.37}, "sites": [["Mg", "2a", 0, 0, 0], ["Mg", "4i", 0.1261, 0, 0.3831], ["Mg", "8j", 0.209, 0.3143, 0.1711], ["Zn", "4i", 0.385, 0, 0.1709], ["In", "4h", 0, 0.3108, 0.5]], "relaxed_in": "r²SCAN", "starting_structure": "a calculated one from the Alexandria database"}, "values": {"filled_shells": {"Zn 3d": {"electrons_per_atom": 10.0, "centre_eV": -7.65, "lower_mark_eV": -7.7, "upper_mark_eV": -7.6}, "In 5s": {"electrons_per_atom": 1.6, "centre_eV": -5.57, "lower_mark_eV": -8.4, "upper_mark_eV": -1.6}, "In 5p": {"electrons_per_atom": 3.2, "centre_eV": -2.96, "lower_mark_eV": -6.4, "upper_mark_eV": -0.7}}, "states_at_the_fermi_level_per_eV_per_atom": 0.36, "mean_states_per_eV_per_atom_in_ranges_from_the_fermi_level": {"−1.5 to 0 eV": 0.34, "−0.3 to 0 eV": 0.35, "0 to 0.3 eV": 0.36, "0 to 1.5 eV": 0.38}, "shares_at_the_fermi_level_percent": {"In 5p": 25, "In 5s": 6, "the rest": 69}, "states_at_the_fermi_level_per_eV_per_atom_of_its_element": {"Zn 3d": 0.007, "In 5s": 0.11, "In 5p": 0.5}}, "ground_state": {"method": "r²SCAN", "program": "our DFT code", "energy_above_hull_meV_per_atom": 76, "magnetic_order": "none"}, "notes_on_the_results": {"notes": ["Within 1.5 eV of the Fermi level the density of states, per eV and atom and averaged over about 0.1 eV, is highest (0.44) at the upper end of that range. Within 1.5 eV of the Fermi level it is lowest (0.32) at −0.65 eV.", "The rest of the states lies in shells that aren't named, such as most elements' outer s, or in no orbital, as between the atoms. At the Fermi level it is so large that the named shells are a poor description. Most metals' empty p shells aren't projected on, so their neighbours' counts and shares take in part of that weight."]}, "run_times": {"this_property": ["Our DFT code, r²SCAN single point with density of states (11 atoms, 245 k-points, 1,521-point k-mesh for the density of states): 54 s on 16 vCPUs (AMD EPYC)."]}}